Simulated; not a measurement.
{"formula": "Cs3FeBr5", "space_group": "I4/mcm", "property": "electric field gradients and quadrupole couplings", "method": {"name": "r²SCAN+U+rVV10 (U = 2.5 eV on Fe)", "program": "dft", "known_error": "In our tests on 74 crystals, none a known magnet or with a U, 83 quadrupole couplings lay typically 10% from the measured ones, but small ones can be far off, and in four salts with nearly degenerate d orbitals Fe's Mössbauer splittings were mostly 1.6 to 3 times too large."}, "notes": ["The gradients are for atoms at rest. Vzz is the tensor's principal value of largest size. A coupling is the size of eQVzz/h, for the isotope's tabulated quadrupole moment Q (Stone, IAEA, INDC(NDS)-0833, 2021). A site's number counts its element's sites in the structure's order.", "The gradients are those of the magnetic state, whose order, uneven filling of the orbitals or slight distortion can give a site a gradient or an asymmetry that the structure's symmetry forbids. Where it makes a site's atoms differ, the largest is given. An NQR line leaves out the hyperfine field of that order, which would split it.", "The remaining notes are on the crystal's structure and ground state.", "In our tests on five chlorides and bromides, the gap in r²SCAN with a U was up to 1.5 eV too narrow.", "r²SCAN+U+rVV10 can choose the wrong magnetic order, or give one to a crystal that really has none."], "caution": "The crystal's structure or ground state is in some doubt; see the notes after the results.", "structure": {"cell": {"a": 9.426, "c": 15.437}, "sites": [["Cs", "4a", 0, 0, 0.25], ["Cs", "8h", 0.157, 0.657, 0], ["Fe", "4b", 0, 0.5, 0.25], ["Br", "4c", 0, 0, 0], ["Br", "16l", 0.1467, 0.6467, 0.3457]], "relaxed_in": "r²SCAN+U+rVV10 (U = 2.5 eV on Fe)", "starting_structure": "a calculated one from the Materials Project"}, "values": {"sites": {"Cs1": {"Vzz_1e21_V_per_m2": -2.32, "asymmetry": 0.0, "isotope": "133Cs", "quadrupole_coupling_size_MHz": 0.192, "highest_NQR_line_MHz": 0.041}, "Cs2": {"Vzz_1e21_V_per_m2": -6.82, "asymmetry": 0.19, "isotope": "133Cs", "quadrupole_coupling_size_MHz": 0.566, "highest_NQR_line_MHz": 0.121}, "Fe": {"Vzz_1e21_V_per_m2": 19.2, "asymmetry": 0.0}, "Br1": {"Vzz_1e21_V_per_m2": 1.43, "asymmetry": 0.0, "Vzz_axis": "along c (towards a neighbouring Cs)", "isotope": "79Br", "quadrupole_coupling_size_MHz": 10.6, "highest_NQR_line_MHz": 5.32}, "Br2": {"Vzz_1e21_V_per_m2": 15.5, "asymmetry": 0.08, "Vzz_axis": "towards a neighbouring Fe", "isotope": "79Br", "quadrupole_coupling_size_MHz": 116, "highest_NQR_line_MHz": 57.9}}}, "ground_state": {"method": "r²SCAN+U+rVV10", "program": "dft", "energy_above_hull_meV_per_atom": 10, "magnetic_order": "ferromagnetic", "kind_of_order_is_decided_in_this_method": false}, "notes_on_the_results": {"notes": ["By Löwdin's projections, Br1's p orbital along the axis of Vzz holds 1.83 electrons, and the two across it 1.81 each on average; Br2's p orbital along the axis of Vzz holds 1.76 electrons, and the two across it 1.86 each on average. These counts move charge from anions to cations, so they compare only between sites with like neighbours, and to about 0.03 electron. In our tests an imbalance of under 0.2 electron followed the gradient poorly.", "The remaining notes are on the crystal's structure and ground state.", "The magnetic order is undecided, since the lowest states are too close to rank with confidence.", "The gap depends on the order: in r²SCAN+U+rVV10 and on the same k-points, another state, with opposed spins and no net moment, has a gap that is 0.08 eV wider.", "The electrons with a U may settle in several states, and this is the lowest that a search found in this cell."]}, "run_times": {"this_property": ["r²SCAN+U+rVV10 single point with electric field gradients (18 atoms, 75 k-points, spin-polarised): 34 s on 16 vCPUs (AMD EPYC).", "r²SCAN+U+rVV10 single point (18 atoms, 75 k-points, spin-polarised): 42 s on 16 vCPUs (AMD EPYC).", "Together these used 20 vCPU-minutes."]}}